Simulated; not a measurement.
{"formula": "Mg2Pt3O8", "space_group": "C2/m", "property": "relaxed structure and formation energy", "method": {"name": "r²SCAN", "program": "our DFT code", "known_error": "On oxides and halides in our tests, it missed measured formation enthalpies by 0.07 eV per atom and volumes by 1% on average. Its competing phases and elements may have used one too. Put on one zero, their energies agreed within 0.13 meV per atom in nine of ten, but about one magnetic run in fifty ended in another state."}, "notes": ["A learned potential took the relaxation's first steps, and DFT finished it. No distortion of lower symmetry was looked for, except any that an order of spins or orbitals brings, so the crystal may be unstable against one.", "The values with spin–orbit coupling rest on a further run, with no atom moved. All the others leave it out. In our tests on six compounds, our DFT code and VASP differed by 0.01 eV per atom on average in the coupling's effect on the formation energy.", "The hull is built from a list of measured and predicted phases of these elements, in the same method. Most of those were relaxed by a learned potential and then loosely by DFT, which in a few left the potential's cell as it was.", "In our tests the cohesive energies of 22 transition metals missed by 0.4 eV per atom on average, and a compound carries its elements' errors in proportion.", "A label such as Pt1 counts that element's sites, in the structure's order.", "The formation energy is relative to hcp Mg, fcc Pt and O₂ molecules.", "In our tests on compounds of Rh, Ir, Pd, Pt or Au with oxygen or a halogen, the gap in r²SCAN was typically 30 to 50% narrower than HSE06's, which may itself be too wide."], "structure": {"cell": {"a": 9.634, "b": 6.03, "c": 5.297, "beta": 100.75}, "sites": [["Mg", "4i", 0.2976, 0, 0.9202], ["Pt", "2a", 0, 0, 0], ["Pt", "4h", 0, 0.2516, 0.5], ["O", "4i", 0.1046, 0, 0.3645], ["O", "4i", 0.3961, 0, 0.6274], ["O", "8j", 0.1224, 0.2276, 0.8574]], "relaxed_in": "r²SCAN", "before_relaxation": {"source": "a calculated one from the Alexandria database", "space_group": "C2/m", "cell": {"a": 9.761, "b": 6.118, "c": 5.371, "beta": 101.31}, "sites": [["Mg", "4i", 0.2984, 0, 0.9174], ["Pt", "2a", 0, 0, 0], ["Pt", "4h", 0, 0.2515, 0.5], ["O", "4i", 0.1041, 0, 0.3671], ["O", "4i", 0.396, 0, 0.6251], ["O", "8j", 0.1229, 0.2268, 0.8593]]}}, "values": {"formation_energy_eV_per_atom": -1.336, "energy_above_hull_meV_per_atom": 35, "cohesive_energy_eV_per_atom": 4.66, "band_gap_eV": 1.75, "gap_is_direct": false, "least_direct_gap_eV": 1.85, "density_g_per_cm3": 8.37, "volume_Å3_per_atom": 11.63, "magnetic_order": "none", "formation_energy_with_spin_orbit_eV_per_atom": -1.356, "band_gap_with_spin_orbit_eV": 1.79, "least_direct_gap_with_spin_orbit_eV": 1.89, "dimensions_of_bonding": 3, "is_polar": false, "nearest_neighbours_Å": {"Mg–O": 1.96, "Pt–O": 1.99}, "neighbours": {"Mg": "5 O (1 at 1.96, 2 at 2.08 and 2 at 2.15 Å) [distorted MgO₅ square pyramid]", "Pt1": "6 O (2 at 2.00 and 4 at 2.04 Å) [PtO₆ octahedron, angles 82 to 98°]", "Pt2": "6 O (2 at 1.99, 2 at 2.03 and 2 at 2.04 Å) [PtO₆ octahedron, angles 82 to 97°]", "O1": "3 Pt (1 at 2.00 and 2 at 2.03 Å)", "O2": "1 Mg at 1.96 Å and 2 Pt at 1.99 Å", "O3": "2 Pt at 2.04 Å and 2 Mg at 2.08 and 2.15 Å"}, "shortest_distances_of_other_pairs_Å": {"Mg–Pt": 2.98, "Pt–Pt": 3.0, "Mg–Mg": 3.31}, "lowest_mixture_of_other_formulas": [{"formula": "Mg2PtO4", "space_group": "C2", "share_of_atoms": 0.538, "formation_energy_eV_per_atom": -2.009, "structure_is_by_analogy": true}, {"formula": "PtO2", "space_group": "Pnnm", "share_of_atoms": 0.462, "formation_energy_eV_per_atom": -0.625, "structure_is_from": "the Materials Project"}], "energy_above_that_mixture_meV_per_atom": 35}, "notes_on_the_results": {"notes": ["Through its 5 O, Mg shares edges with 2 Mg and 1 Pt, and corners with 8 Pt. Through its 6 O, Pt1 shares edges with 2 Mg and 4 Pt, and corners with 4 Mg. Through its 6 O, Pt2 shares edges with 4 Pt, and corners with 6 Mg.", "Another structure of this formula, one built by analogy with a form of Ca₂Pt₃O₈, in space group R-3m, lies 8 meV per atom below the crystal. That structure has a formation energy of −1.344 eV per atom and 11.7 Å³ per atom, and is listed with 13 atoms in its primitive cell. On its own mesh of k-points, that structure's gap is 2.2 eV in r²SCAN.", "No moments survive from a start with parallel spins.", "The band gap is indirect, from the zone-boundary point k = (1, 0, 0) to a point near k = (0.55, 0, −0.4). The least direct gap lies at a point near k = (0.67, 0, −0.44). Here k is in the reciprocal axes of the conventional cell."]}, "run_times": {"relaxation_and_ground_state": ["The learned potential PET-MAD, first guess at the structure, which DFT may not use (13 atoms): 12 s on 4 vCPUs (AMD EPYC).", "Our DFT code, r²SCAN single point, 3 runs (13 atoms): from 8 s (48 k-points) to 23 s (288 k-points) on 4 vCPUs (AMD EPYC), summing to 44 s.", "Our DFT code, r²SCAN relaxation (13 atoms, 72 k-points, 6 steps): 7 s on 16 vCPUs (AMD EPYC).", "Our DFT code, r²SCAN single point with band energies (13 atoms, 72 k-points, bands at 115 k-points): 9 s on 16 vCPUs (AMD EPYC).", "Our DFT code, r²SCAN single point with band energies, 2 runs (13 atoms, 72 k-points): 12 s (bands at 30 k-points) and 14 s (bands at 52 k-points) on 4 vCPUs (AMD EPYC).", "Our DFT code, r²SCAN+SOC single point with band energies (13 atoms, 48 k-points, bands at 13 k-points): 8 s on 16 vCPUs (AMD EPYC).", "Together these used 12 vCPU-minutes."]}}